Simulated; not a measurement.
{"formula": "Cs3Na2CuF9", "space_group": "P-3m1", "property": "band gap", "method": {"name": "HSE06, without phonons or spin–orbit coupling", "program": "dft", "known_error": "In our tests HSE06 and r²SCAN disagreed on which magnets are half-metals, as on Co₂MnSi and Co₂FeSi, and we have no test of one spin's gap against measurement."}, "notes": ["HSE06 exaggerates a metal's splitting of the spins, and can make a half-metal of one that really has no such gap, or no moments.", "The calculation keeps the crystal's symmetry, so it could miss a gap that needs orbitals or charges to order, or atoms to pair.", "The remaining notes are on the crystal's structure and ground state.", "Without a U, r²SCAN can turn an insulating oxide or halide with moments into a metal.", "r²SCAN can give a metal moments that are too large, or that the real one lacks, and can choose the wrong order."], "caution": "The crystal's structure or ground state is in some doubt; see the notes after the results.", "structure": {"cell": {"a": 6.136, "c": 7.685}, "sites": [["Cs", "1a", 0, 0, 0], ["Cs", "2d", "1/3", "2/3", 0.3244], ["Na", "2d", "1/3", "2/3", 0.8142], ["Cu", "1b", 0, 0, 0.5], ["F", "3e", 0.5, 0, 0], ["F", "6i", 0.146, 0.854, 0.6415]], "relaxed_in": "r²SCAN", "starting_structure": "a calculated one from the Alexandria database"}, "values": {"band_gap_eV": 0.0, "gap_of_one_spin_eV": 9.1}, "ground_state": {"method": "r²SCAN", "program": "dft", "energy_above_hull_meV_per_atom": 28, "band_gap_eV": 0.0, "magnetic_order": "ferromagnetic"}, "notes_on_the_results": {"notes": ["The bands touch, cross or nearly do, so any gap is under 0.05 eV.", "The band edges aren't followed once the gap has closed, so how far the bands overlap or have crossed is unknown.", "It is a half-metal in HSE06: the majority spin has a gap of 9.10 eV, with the Fermi level about 0.6 eV above the gap's lower edge.", "In r²SCAN it isn't a half-metal.", "The remaining notes are on the crystal's structure and ground state.", "A distortion to a lower symmetry strains the crystal by up to 0.3% and shifts atoms by up to 0.09 Å, which is averaged out in the structure that is given.", "The ground state's Fermi level lies about 0.2 eV below a gap of about 1.8 eV, with 2 holes between them for every 30 atoms."]}, "run_times": {"this_property": ["HSE06 single point with band energies, 3 runs (30 atoms, 32 k-points, spin-polarised): from 2.0 min (bands at 6 k-points) to 2.4 min (bands at 9 k-points) on 32 vCPUs (Intel Xeon), summing to 6.6 min.", "PBEsol+U single point, 6 runs (30 atoms, 8 k-points, spin-polarised): 17 to 39 s each on 4 vCPUs, summing to 3.0 min.", "PBEsol+U search for the lowest filling of the orbitals (30 atoms, 8 k-points, spin-polarised, light settings): 12 min on 4 vCPUs (Intel Xeon).", "Together these used 4.5 vCPU-hours."]}}